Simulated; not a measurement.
{"film": "amorphous InGaZnO₄ of low density (5.24 g/cm³)", "defect": "one added H", "method": "Plane-wave PAW DFT in VASP 6.6.1, with the potentials In_d, Ga_d_GW, Zn, O and H, at 450 eV, in a periodic amorphous cell of about 72 metal atoms, made self-consistent at the one k-point (¼, ¼, ¼). Each run begins with a rough one in PBEsol, which in a charged cell gives a BRMIX warning, as it starts from neutral atoms. Every run is a single point at a structure that r²SCAN relaxed in our DFT code, in a cell that a learned potential had quenched. A defect's structure is a minimum from a search about one site. It needn't be the lowest there, nor its charge the stable one. The cell has one defect for about 100 O, and a uniform background cancels any charge. Its O are matched to the perfect film's by the least movement, which also names any vacant site, and a distance from the defect is from the nearest of that site and its H. r²SCAN and LAK are meta-GGAs, and HSE06 is a screened hybrid. A quadrupole coupling, as NMR sees it, is C_Q = eQV_zz/h, where V_zz is the largest principal value in size of the electric field gradient at the nucleus, with the atoms at rest and no spin. η is that tensor's asymmetry, from 0 to 1, and near 1 the sign of C_Q means little. Q is 2.85783 for ²H, −25.58 for ¹⁷O, 772 for ¹¹⁵In, 107 for ⁷¹Ga and 122 for ⁶⁷Zn, in mb (Pyykkö, Mol. Phys. 116, 1328, 2018), the last good to 8%. The cores are frozen, so their polarisation is left out. The atoms described are any H, any hydroxyl's O, the nearest metal to any H on metal and, where electrons are trapped, the nearby metal or pair of metals whose spheres gain most s electrons in r²SCAN. Beside an H, those must also match the metals that hold the electrons in our DFT code. If that leaves no O or no metal, the most changed one is added, which is that within 4 Å whose 1s level the defect moves most, up or down. In, Ga and Zn count as bonded to O within 2.65, 2.35 and 2.5 Å, and to H within 2.45, 2.2 and 2.25, and H to O within 1.3.", "film's_making": "The film is modelled by 8 cubic, periodic and stoichiometric cells of 168 atoms, with no surface and no hydrogen of their own. A learned potential cooled each from a melt, at 10 K/ps from 1,900 to 700 K, in a swollen box that it then released, which left it less dense, with wider voids. r²SCAN relaxed the cells to zero pressure, though a cube keeps a shear stress of about 1 GPa, and aged them: it put a vacancy (neutral, and +2) or a proton at each O, or a hydride beside each metal atom, relaxed, undid that and relaxed again, and kept any form that was over 0.04 eV lower with no O–O or metal–metal bond. A wider search can still find lower ones. A sputtered or ALD film isn't made so, and its structure may differ.", "known_errors": "Against PySCF's r²SCAN with all electrons in 11 small molecules, the gradients at In, Ga and Zn were on average 10 to 12% too small with the usual potentials, and 2 to 4% with semicore ones, which free the next s and p shells. With either they were about 4% too small at O, and 3% too large at H. In four cells of amorphous InGaZnO₄, semicore potentials raised In's by 10%, Ga's by 9% and Zn's by 4%. No value here is corrected for that. In five defects' cells with the usual potentials, a cutoff of 600 eV or four k-points moved an element's in r²SCAN by under 1% on average. No larger cell was tried, and no second code has repeated a film.", "lab_check": "Against seven measured couplings of Zn, Ga and O in crystalline oxides and hydroxides, r²SCAN's median miss was 20%, which misses our bar of 15%, LAK's 20% and HSE06's 18%. r²SCAN's were 20 to 26% too small at three Ga, 43% at the one Zn, and up to 17% too large at three O. With semicore potentials, which we tried afterwards, its median miss was 18%. We found none at In or H, or in a film.", "series": "Quadrupole couplings: added H atoms in amorphous InGaZnO₄ of low density (5.24 g/cm³)", "cell": {"name": "cell 2, site 101", "atoms_with_no_defect": "In24 Ga24 Zn24 O96", "side_Å": 13.11, "film's_density_g/cm³": 5.24}, "charge": "−1", "hydrogen_is": "H on metal", "atoms_within_4_Å_of_the_defect_or_described_below,_by_their_numbers_in_this_cell,_xyz_in_Å": "H 168: 0.00 0.00 0.00; Zn 56: -0.69 -1.07 0.98; Zn 62: 1.22 1.16 -0.40; O 163: -0.17 0.29 -2.51; O 101: -0.99 0.51 2.29; O 85: 2.34 -0.37 -0.98; O 158: -0.35 2.55 -0.21; Ga 32: -1.54 1.91 1.13; O 130: 0.41 -2.71 -0.91; O 164: 2.28 1.32 1.33; O 100: -2.22 -1.96 0.09; Zn 66: -0.82 2.11 -2.07; In 5: 1.22 -1.42 -2.44; O 114: 0.26 -2.27 2.15; O 121: -2.95 1.11 0.09; In 13: 1.01 1.53 2.98; Zn 48: 3.42 -0.49 0.79; Ga 42: -1.38 -3.12 -1.03; Zn 71: -3.47 -0.68 -0.60; In 18: 1.43 -3.35 0.87; O 72: 2.44 2.76 -1.22; O 89: -0.16 3.15 2.36; In 8: -1.59 -0.67 -3.57", "about_this_form": ["This form came from a search for H on metal, which usually isn't the lowest at this charge: in r²SCAN a hydroxyl beside a metal–metal bond is often lower."], "nuclei": [{"nucleus": "²H of atom 168", "is": "an H on metal", "neighbours_(and_how_many_O_each_metal_has)": "Zn at 1.60 Å (3 O), Zn at 1.73 Å (4 O); nearest O at 2.53 and 2.55 Å", "C_Q_MHz": {"r²SCAN": 0.087, "LAK": 0.089, "HSE06": 0.091}, "η": {"r²SCAN": 0.03, "LAK": 0.03, "HSE06": 0.02}}, {"nucleus": "¹⁷O of atom 100", "is": "the most changed O within 4 Å", "neighbours_(and_how_many_O_each_metal_has)": "Ga at 1.82 Å (4 O), Zn at 1.92 Å (4 O), Zn at 1.98 Å (3 O)", "from_the_defect_Å": 2.96, "in_the_perfect_film": "Ga at 1.84 Å (4 O), Zn at 1.88 Å (4 O), Zn at 1.93 Å (4 O)", "moved_from_there_Å": 0.18, "in_the_perfect_film_in_r²SCAN": {"C_Q_MHz": 4.11, "η": 0.26}, "C_Q_MHz": {"r²SCAN": 3.73, "LAK": 3.51, "HSE06": 3.85}, "η": {"r²SCAN": 0.67, "LAK": 0.68, "HSE06": 0.69}}, {"nucleus": "⁶⁷Zn of atom 56", "is": "the nearest metal to an H on metal", "neighbours": "O at 1.93, 1.98 and 2.08 Å; H at 1.60 Å; nearest metal Ga at 2.94 Å", "from_the_defect_Å": 1.6, "in_the_perfect_film": "O at 1.88, 1.90, 2.04 and 2.21 Å; nearest metal Ga at 2.72 Å", "moved_from_there_Å": 0.78, "in_the_perfect_film_in_r²SCAN": {"C_Q_MHz": 31.1, "η": 0.98}, "C_Q_MHz": {"r²SCAN": 23.6, "LAK": 24.0, "HSE06": 24.3}, "η": {"r²SCAN": 0.55, "LAK": 0.57, "HSE06": 0.58}}], "other_atoms_within_4_Å": {"columns": "the atom (and its neighbours), its distance from the defect in Å, C_Q in MHz in the perfect film in r²SCAN, the same here in r²SCAN, LAK and HSE06, and η here in r²SCAN", "rows": ["Zn 62 (4 O and 1 H, was 4 O) 1.73 -25.9 14.0 14.6 14.7 0.87", "O 163 (In2Zn) 2.53 5.67 6.24 5.71 6.56 0.13", "O 101 (InGa2Zn) 2.55 -2.66 -3.12 -3.01 -3.25 0.56", "O 85 (In2Zn2) 2.56 2.16 -2.20 -2.05 -2.31 0.93", "O 158 (GaZn3, was GaZn2) 2.58 -3.35 -2.43 -2.31 -2.58 0.93", "Ga 32 (5 O) 2.70 -10.8 7.0 7.0 7.2 0.79", "O 130 (In2Ga) 2.89 5.32 5.49 5.19 5.70 0.17", "O 164 (In2Zn2) 2.96 -3.54 -3.39 -3.24 -3.58 0.72", "Zn 66 (4 O) 3.07 -8.8 6.6 6.7 6.7 0.12", "In 5 (6 O) 3.08 99 103 101 108 0.46", "O 114 (In2Zn) 3.14 4.07 4.42 3.99 4.70 0.68", "O 121 (InGaZn) 3.16 3.71 3.58 3.32 3.78 0.86", "In 13 (5 O) 3.51 -319 -296 -292 -316 0.64", "Zn 48 (5 O) 3.54 18.7 -21.1 -21.7 -21.8 0.74", "Ga 42 (4 O) 3.56 8.6 11.3 11.2 12.0 0.49", "Zn 71 (4 O) 3.59 16.8 18.1 18.5 18.6 0.35", "In 18 (4 O) 3.75 221 253 249 269 0.34", "O 72 (In2GaZn) 3.88 -2.80 -2.81 -2.69 -2.90 0.90", "O 89 (InGaZn2) 3.94 1.70 2.33 2.17 2.44 0.34", "In 8 (5 O) 3.97 -355 -342 -338 -364 0.81"]}, "run_times": ["r²SCAN ground state, with core levels and field gradients, in VASP, 2 runs (168 to 169 atoms): 549 to 1,088 s each on 16 vCPUs (AMD EPYC, Intel Xeon).", "LAK ground state, with core levels and field gradients, in VASP (169 atoms): 614 s on 16 vCPUs (Intel Xeon).", "HSE06 ground state, with core levels and field gradients, in VASP (169 atoms): 2,474 s on 16 vCPUs (Intel Xeon)."]}